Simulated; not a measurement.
{"formula": "CrB4", "space_group": "Pnnm", "property": "dilute substitutional solute", "of": {"solute": "Sr", "on_the_site_of": "Cr"}, "method": {"name": "r²SCAN supercell, relaxed in a fixed cell and corrected for its strain", "program": "dft", "known_error": "In pure non-magnetic metals, plain r²SCAN missed 22 measured heats of solution by 0.13 eV on average and up to 0.5, 32 changes of volume by 0.6 Å³ and up to 3.8, with transition metals' the worst, and 18 bindings with a vacancy by 0.07 eV and up to 0.2, and all three heats at saturation were 0.3 to 0.7 eV too high; no compound was checked."}, "notes": ["One atom of Sr took the place of one of Cr in a supercell of 80 atoms that repeats every 9.2 Å, and the atoms were relaxed in the fixed cell."], "structure": {"cell": {"a": 4.705, "b": 5.445, "c": 2.846}, "sites": [["Cr", "2a", 0, 0, 0], ["B", "4g", 0.1632, 0.3684, 0], ["B", "4g", 0.2257, 0.6804, 0]], "relaxed_in": "r²SCAN", "starting_structure": "a calculated one from the Materials Project"}, "values": {"replaces": "Cr", "heat_of_solution_from_its_element_eV": 10.09, "chemical_potential_of_the_replaced_atom_for_that_heat_from_its_element_eV": -1.36, "heat_of_solution_at_saturation_eV": 13.48, "change_of_volume_Å3_per_solute_atom": 17.0}, "ground_state": {"method": "r²SCAN", "program": "dft", "energy_above_hull_meV_per_atom": 0, "magnetic_order": "none"}, "notes_on_the_results": {"notes": ["Its heat of solution on Cr is 10.09 eV, counted from fcc Sr (space group Fm-3m, ferromagnetic in r²SCAN, unlike the real metal; the moments lower that metal by about 8 meV per Sr atom). That is for the growth of the host that favours the solute most, with a chemical potential, counted from the element at 0 K, of −1.36 eV for Cr, in equilibrium with elemental B. At saturation the heat on Cr is 13.48 eV, with chemical potentials, counted from the elements at 0 K, of −2.78 eV for Sr and −0.75 eV for Cr, in equilibrium with solid CrB₂ from the Materials Project and solid SrB₆ from the Materials Project. The higher the heat at saturation, the less dissolves there. The other elements' sites weren't calculated, and may be cheaper.", "Relaxing moves the nearest atoms: 12 B by between 0.03 Å inwards and 1.24 Å outwards. The Sr ends 0.95 Å off the site, and as nearest neighbours has 11 B at 2.31 to 2.74 Å and 1 Cr at 2.66 Å. By the cell's stress and the host's bulk modulus, each atom of Sr would swell the crystal by 17.0 Å³, or 233% of a mean atom's volume. For the fixed cell's strain, 0.30 eV has been taken off its energy there. For a large misfit, larger cells changed the heats by up to 0.2 eV in our three tests, and may change them by more. This state has no moments, and no run started with one on the solute.", "No site between the atoms was calculated. The cell was relaxed again after the Sr had been pushed 0.3 Å off its place, so that no symmetry could hold it. That lowered the cell's energy by 1.75 eV for the lone Sr on Cr, and the results above are for that form. A lower form may still have been missed. Zero-point motion and the entropy of vibrations are left out."]}, "run_times": {"this_property": ["Choice of a supercell: 1 s on 16 vCPUs (Intel Xeon).", "r²SCAN single point, 7 runs: from 7 s (10 atoms, 2,048 k-points) to 4.5 min (80 atoms, 256 k-points) on 16 vCPUs (AMD EPYC), summing to 8.7 min.", "r²SCAN relaxation in a fixed cell, 4 runs (80 atoms, 3×3×3 k-mesh): from 22 s (8 steps) to 1.9 min (13 steps) on 16 vCPUs (AMD EPYC), summing to 3.6 min.", "Together these used 3.3 vCPU-hours.", "Its runs, timed or not, include those on the perfect crystal, but not any shared ones behind its elements' energies and its competing phases."]}}